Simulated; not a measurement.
{"formula": "Ba3Sc4O9", "space_group": "R-3m", "property": "large polarons", "method": {"name": "r²SCAN, by Fröhlich's model and Feynman's solution of it, from the band masses, the Born charges and the vibrations at Γ", "program": "dft", "known_error": "In our tests on six simple semiconductors and halides, the electrons' coupling lay within 20% of the value that follows from measurements in five (listed by Devreese, arXiv:cond-mat/0004497) and was half of it in CuCl (whose measured phonon we took from memory), and holes, edges of d or f bands and compounds of Pb, Bi or Po weren't tested."}, "notes": ["Masses are in electron masses, at the polar phonons' energy from each band edge, and α is the Fröhlich coupling. The model leaves out short-range forces, which can trap a carrier whatever its α.", "Here k is in the reciprocal vectors of the cell that is given.", "The remaining notes are on the crystal's structure and ground state.", "The gap in r²SCAN is typically 20 to 30% too narrow, by our tests."], "caution": "Some of these results are doubtful; see the notes after them.", "values": {"electron_frohlich_coupling": null, "electron_polaron_binding_meV": null, "electron_polaron_mass_m_e": null, "hole_frohlich_coupling": null, "hole_polaron_binding_meV": null, "hole_polaron_mass_m_e": null, "mean_longitudinal_polar_phonon_meV": null}, "structure": {"cell": {"a": 5.789, "c": 23.818}, "sites": [["Ba", "3a", 0, 0, 0], ["Ba", "6c", 0, 0, 0.4211], ["Sc", "6c", 0, 0, 0.1578], ["Sc", "6c", 0, 0, 0.2821], ["O", "9e", 0.5, 0, 0], ["O", "18h", 0.1614, 0.8386, 0.7769]], "relaxed_in": "r²SCAN", "starting_structure": "a calculated one, made by putting other elements into a structure from the Materials Project or the Crystallography Open Database and relaxing it with the learned potential PET-OMat"}, "ground_state": {"method": "r²SCAN", "program": "dft", "energy_above_hull_meV_per_atom": 0, "magnetic_order": "none"}, "notes_on_the_results": {"notes": ["A vibration at Γ is imaginary, at 58i cm⁻¹, so the crystal would distort. That vibration's kinetic energy is 100% O.", "ε∞ is 4.33. What follows is for the undistorted crystal, and leaves out any vibration that stays imaginary with the long wave's own field. By the others, 1/ε∞ − 1/ε₀, as a mean over directions, is 0.192. The longitudinal polar modes that screen most lie between 21 and 84 meV. One mean stands for them only roughly. Of all this, only ε∞ counts as a value.", "Electrons, at the zone-boundary point k = (0.5, 0, 0.5): the conductivity mass is 1.9, and α uses ⟨√m⟩² = 2.1. Summed over the polar modes, α is 4.38, and with a mean phonon of 59 meV the length √(ħ/2mω) is 5.6 Å. The polaron is bound by 275 meV, and its mass is 6.5. By direction and band, the masses run from about 1.1 to 3.5 or more, so one mass stands for them only roughly. So heavy a carrier, with so short a length, may really be a small polaron, which this model doesn't describe. Another valley, 0.09 eV further from the gap, is left out. None of these numbers for the electrons counts as a value, since the crystal would distort.", "Holes, at the zone-boundary point k = (0, 0, 1.5): the conductivity mass is 1.3, and α uses ⟨√m⟩² = 1.4. Summed over the polar modes, α is 3.59, and with a mean phonon of 59 meV the length √(ħ/2mω) is 6.8 Å. The polaron is bound by 222 meV, and its mass is 3.2. None of these numbers for the holes counts as a value, since the crystal would distort."]}, "run_times": {"this_property": ["r²SCAN DFPT Γ-point phonons, permittivity and Born charges with their ground state (16 atoms, 49 k-points, 64-point k-mesh for the field's response in a reduced basis): 3.6 min on 16 vCPUs (AMD EPYC).", "r²SCAN single point with band energies (16 atoms, 49 k-points, bands at 98 k-points): 5 s on 16 vCPUs (AMD EPYC).", "r²SCAN single point with band energies, 3 runs (16 atoms, 49 k-points): from 5 s (bands at 3 k-points) to 33 s (bands at 56 k-points) on 4 vCPUs, summing to 55 s.", "Together these used 63 vCPU-minutes."]}}